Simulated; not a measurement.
{"formula": "Ra2Cu2CmNbO8", "space_group": "P4/mmm", "property": "Bader charges", "method": {"name": "r²SCAN+U (U = 3 eV on Cu), with Bader's analysis of the density", "program": "our DFT code", "known_error": "In our tests on over 100 crystals, our DFT code's and VASP's mean charges of an element differed by 0.01 e in the median, and by about 0.3 e at most, in perchlorates, where our DFT code's match a calculation with all the electrons."}, "notes": ["Sites are numbered by element in the order of the structure's list, and are given only where an element's atoms differ by 0.05 e or more.", "A Bader charge is not an oxidation state: in a salt it's usually smaller, and in an alloy it also counts how the atoms share the space.", "Our own script averages the atoms' charges, and gives any maximum of the density on a bond between two like atoms of a non-metal or metalloid to those atoms.", "The values leave out spin–orbit coupling.", "The remaining notes are on the crystal's structure and ground state.", "Nearly all the compounds of Cm and Ra from which the hull is built are copies of like elements' compounds, so a missing competing phase is likelier than usual.", "The ground state's band edges weren't searched for again with spin–orbit coupling, so its gap with that may be too wide. The ground state's two gaps alone don't show whether spin–orbit coupling has inverted the bands.", "In our tests on ten oxides and oxychlorides of divalent Cu, the gap in r²SCAN with a U missed measured ones by 0.4 eV on average, and was from 1.0 too narrow to 0.4 too wide.", "With spin–orbit coupling a gap in r²SCAN+U is usually too narrow, unless the bands are inverted, so it needn't be nearer the real one than the gap without.", "r²SCAN+U can choose the wrong magnetic order, or give one to a crystal that really has none."], "structure": {"cell": {"a": 3.985, "c": 12.255}, "sites": [["Ra", "2g", 0, 0, 0.3048], ["Cu", "2h", 0.5, 0.5, 0.136], ["Cm", "1a", 0, 0, 0], ["Nb", "1d", 0.5, 0.5, 0.5], ["O", "2e", 0, 0.5, 0.5], ["O", "2h", 0.5, 0.5, 0.3397], ["O", "4i", 0, 0.5, 0.1214]], "relaxed_in": "r²SCAN+U (U = 3 eV on Cu)", "starting_structure": "a guess, made by putting other elements into another crystal's structure, with its cell estimated from like compounds, by learned potentials and a fit to DFT's volumes"}, "values": {"mean_charges_e": {"Ra": 1.63, "Cu": 1.08, "Cm": 2.12, "Nb": 2.85, "O": -1.3}, "charges_of_unlike_sites_e": {"O1": -1.3, "O2": -1.33, "O3": -1.28}, "mean_basin_volumes_Å3": {"Ra": 24.4, "Cu": 10.4, "Cm": 16.1, "Nb": 8.7, "O": 12.5}}, "ground_state": {"method": "r²SCAN+U", "program": "our DFT code", "energy_above_hull_meV_per_atom": 18, "magnetic_order": "antiferromagnetic"}, "run_times": {"this_property": ["Our DFT code, r²SCAN+U single point with Bader charges (28 atoms, 100 k-points, spin-polarised): 2.8 min on 16 vCPUs (Intel Xeon)."]}}